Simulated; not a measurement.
{"formula": "TlPuBr4", "space_group": "C2/m", "property": "band gap", "method": {"name": "HSE06, without phonons or spin–orbit coupling", "program": "dft", "known_error": "We have no test on such magnets, and in our tests on four magnetic dioxides of actinides HSE06 missed the measured gap by 0.3 eV on average."}, "notes": ["HSE06's band edges were sought on its k-mesh, at points where the ground state's bands lie at or near their edges, and where its own levels pointed to a narrower gap. So a place that symmetry doesn't fix is usually taken from those bands, and is only rough.", "Spin–orbit coupling, which is left out, splits a partly filled f shell, and may change this gap markedly.", "Coordinates of k are in the reciprocal axes of the conventional cell.", "The remaining notes are on the crystal's structure and ground state.", "A partly filled 5f shell has several states in r²SCAN, and a calculation can end in one that is up to 0.1 eV per atom above the lowest, with another gap and another ranking of the magnetic orders.", "r²SCAN puts the filled 5f levels of plutonium too high and the empty ones too low, so the real gap may be much wider than r²SCAN's, as it was by 1.5 to 2 eV in our tests of three dioxides.", "r²SCAN+rVV10 can choose the wrong magnetic order, or give one to a crystal that really has none."], "caution": "The crystal's structure or ground state is in some doubt; see the notes after the results.", "structure": {"cell": {"a": 11.842, "b": 4.483, "c": 8.395, "beta": 105.65}, "sites": [["Tl", "2a", 0, 0, 0], ["Pu", "2d", 0, 0.5, 0.5], ["Br", "4i", 0.127, 0, 0.4075], ["Br", "4i", 0.3612, 0, 0.1686]], "relaxed_in": "r²SCAN+rVV10", "starting_structure": "a calculated one from the Alexandria database"}, "values": {"band_gap_eV": 2.91, "gap_type": "direct", "valence_top_at": "near k = (0, 0.48, 0)", "conduction_bottom_at": "near k = (0, 0.48, 0)", "least_direct_gap_eV": 2.91, "band_gap_with_spin_orbit_eV": null}, "ground_state": {"method": "r²SCAN+rVV10", "program": "dft", "energy_above_hull_meV_per_atom": 75, "band_gap_eV": 0.89, "band_gap_with_spin_orbit_eV": 0.71, "magnetic_order": "ferromagnetic", "kind_of_order_is_decided_in_this_method": false}, "notes_on_the_results": {"notes": ["Both edges belong to the majority spin.", "The valence bands are as high at the zone-boundary point k = (0.5, 0.5, 0), to within 0.01 eV.", "HSE06 with spin–orbit coupling isn't set up here for magnets. The change that the coupling makes in r²SCAN+rVV10 would leave a gap of 2.73 eV, but what it does to this partly filled shell there needn't hold in HSE06.", "The remaining notes are on the crystal's structure and ground state.", "The ground state's moments on plutonium are the spins alone, without the orbital moments that spin–orbit coupling brings. The real moments on plutonium, and their order, may be quite different, or they may vanish.", "The magnetic order is undecided, since the lowest states are too close to rank with confidence.", "The gap depends on the order: in r²SCAN+rVV10 and on the same k-points, another state, with opposed spins and no net moment, has a gap that is 0.18 eV wider."]}, "run_times": {"this_property": ["HSE06 single point with band energies, 2 runs (6 atoms, 36 k-points, bands at 4 k-points, spin-polarised): 3.4 to 11 min each on 16 vCPUs (Intel Xeon).", "PBEsol+U single point, 2 runs (6 atoms, 15 k-points, spin-polarised): 4 to 9 s each on 4 vCPUs.", "PBEsol+U search for the lowest filling of the orbitals (6 atoms, 15 k-points, spin-polarised, light settings): 77 s on 4 vCPUs (Intel Xeon).", "Together these used 3.8 vCPU-hours."]}}